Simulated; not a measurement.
{"formula": "Ba2InTiO6", "space_group": "Fm-3m", "property": "plasma frequency and Fermi velocity", "method": {"name": "r²SCAN", "program": "The DFT code and BoltzTraP2 26.3.1", "known_error": "In our tests on 28 metals, its plasma frequencies missed the measured ones by 13% in the median and were mostly too high, most of all in the magnets Fe and FeSn, at 1.7 and 2.6 times the measured."}, "notes": ["BoltzTraP2 interpolated the bands from 328 irreducible k-points. The sums over the Fermi surface are at 300 K, without spin–orbit coupling. The plasma frequency is Drude's, unscreened. All electrons are taken to have one mean free path λ, which isn't calculated. Correlations that make electrons heavier are left out.", "These are the figures of the magnetic order that is given, and can change much with that order.", "The remaining notes are on the crystal's structure and ground state.", "r²SCAN can give a metal moments that are too large, or that the real one lacks, and can choose the wrong order."], "caution": "The crystal's structure or ground state is in some doubt; see the notes after the results.", "values": {"plasma_frequency_eV": 1.85, "rms_fermi_velocity_1e5_m_per_s": 1.75, "resistivity_times_mean_free_path_1e-16_ohm_m2": 26.4, "spin_polarisation_of_current_percent": -100}, "structure": {"cell": {"a": 8.236}, "sites": [["Ba", "8c", 0.25, 0.25, 0.25], ["In", "4a", 0, 0, 0], ["Ti", "4b", 0.5, 0.5, 0.5], ["O", "24e", 0.2617, 0, 0]], "relaxed_in": "r²SCAN", "starting_structure": "a calculated one from the Alexandria database"}, "ground_state": {"method": "r²SCAN", "program": "dft", "energy_above_hull_meV_per_atom": 48, "magnetic_order": "ferromagnetic"}, "notes_on_the_results": {"notes": ["The mean plasma frequency is 0.01 eV for the majority spin and 1.85 eV for the minority spin, which add in squares. In these sums the two spins have 0.00 and 0.60 states per eV and atom. With one relaxation time, the current's spin polarisation is 100%, in favour of the minority spin.", "The remaining notes are on the crystal's structure and ground state.", "The crystal's carriers and moments are those of holes in its anions' p bands. A functional without exact exchange spreads such holes too far, and so can a hybrid on the same symmetric structure. A real crystal would probably trap them, on single anions or in bonds between two, and not be a magnetic metal."]}, "run_times": {"this_property": ["r²SCAN single point with band energies (10 atoms, 9×9×9 k-mesh, bands at 29 k-points, spin-polarised): 19 s on 4 vCPUs (AMD EPYC).", "r²SCAN single point with band energies, 6 runs (10 atoms, 9×9×9 k-mesh, spin-polarised): from 11 s (bands at 56 k-points) to 19 s (bands at 320 k-points) on 16 vCPUs (AMD EPYC), summing to 99 s.", "BoltzTraP2, band interpolation and Boltzmann transport, 4 runs (10 atoms, 12 bands): from 5 s (29 irreducible k-points) to 11 s (328 irreducible k-points) on 4 vCPUs (AMD EPYC), summing to 27 s.", "Together these used 29 vCPU-minutes."]}}